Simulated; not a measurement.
{"formula": "CaVO2", "space_group": "R-3m", "property": "infrared spectrum", "method": {"name": "r²SCAN+U (U = 1 eV on V), from the harmonic vibrations at Γ and the Born charges, with those charges from Berry phases, and with the electronic permittivity in HSE06", "program": "dft", "known_error": "In our tests of r²SCAN on 200 measured infrared and Raman lines of 41 crystals, half of the frequencies were within 1.6% and nine in ten within 7%, soft ones worst, but no intensity was compared with a measurement; none of those tests was on a magnet."}, "notes": ["In our tests HSE06's electronic permittivity was 5% below the measured one in MnO, and 7 to 25% below PBEsol+U's in four oxides.", "By symmetry, the optical modes are A1g + Eg, seen in Raman spectra alone; and 2A2u + 2Eu, seen in infrared spectra alone.", "The magnetic order has less symmetry than the atoms, and the modes are averaged over its domains, so any splitting that it causes is left out.", "The lines are at their harmonic, transverse frequencies. Stability away from Γ wasn't calculated. Intensities are areas, averaged over directions and for a mole of the formula as it's written. A relative one has the largest as 100, and is null where symmetry forbids the line. Brackets give the direction of the field that is absorbed. Only the main shares of the kinetic energy are given. A line with no motion named may still stretch bonds.", "The remaining notes are on the crystal's structure and ground state.", "In our tests on oxides, the gap in r²SCAN with a U missed measured ones by 0.5 eV on average, and was about as often too wide as too narrow.", "r²SCAN+U can choose the wrong magnetic order, or give one to a crystal that really has none."], "caution": "The crystal's structure or ground state is in some doubt; see the notes after the results.", "structure": {"cell": {"a": 3.229, "c": 15.419}, "sites": [["Ca", "3a", 0, 0, 0], ["V", "3b", 0, 0, 0.5], ["O", "6c", 0, 0, 0.2422]], "relaxed_in": "r²SCAN+U (U = 1 eV on V)", "starting_structure": "a calculated one from the Open Quantum Materials Database"}, "values": {"infrared_active_lines": 4, "strongest_line_cm-1": 424, "its_intensity_km_per_mol": 1463, "total_intensity_km_per_mol": 2285, "highest_polar_longitudinal_frequency_cm-1": 605, "lines": [{"frequency_cm-1": 215, "symmetry": "Eu (⊥ c)", "relative_intensity": 4, "raman_active": false, "kinetic_energy": "Ca 60%, V 40%"}, {"frequency_cm-1": 329, "symmetry": "A2u (∥ c)", "relative_intensity": 10, "raman_active": false, "kinetic_energy": "Ca 60%, V 40%"}, {"frequency_cm-1": 390, "symmetry": "A2u (∥ c)", "relative_intensity": 42, "raman_active": false, "kinetic_energy": "O 74%, V 19%", "motion": "stretches Ca–O and V–O"}, {"frequency_cm-1": 398, "symmetry": "Eg", "relative_intensity": null, "raman_active": true, "kinetic_energy": "O 100%", "motion": "stretches V–O and Ca–O"}, {"frequency_cm-1": 424, "symmetry": "Eu (⊥ c)", "relative_intensity": 100, "raman_active": false, "kinetic_energy": "O 74%, V 19%", "motion": "stretches V–O and Ca–O"}, {"frequency_cm-1": 488, "symmetry": "A1g", "relative_intensity": null, "raman_active": true, "kinetic_energy": "O 100%"}]}, "ground_state": {"method": "r²SCAN+U", "program": "dft", "energy_above_hull_meV_per_atom": 26, "magnetic_order": "antiferromagnetic"}, "notes_on_the_results": {"notes": ["The Born charges, as means over directions and each element's atoms, are 2.68 for Ca, 1.51 for V and −2.09 for O.", "The remaining notes are on the crystal's structure and ground state.", "The lowest calculated mixture of competing phases rests on the fitted energy of V, with which that metal's compounds are usually off by 0.1 eV for each of its atoms, and seldom by over 0.3. Alloys and other metal-rich compounds of V are left out in r²SCAN+U, and one of them might lower the mixture.", "In rougher runs, whose k-points may differ, another magnetic order has nearly the lowest one's energy, and a gap in r²SCAN+U that is about 0.4 eV narrower.", "A non-collinear magnetic order, of which none was calculated, is likely to be lower.", "In its magnetic order, a distortion strains the crystal by up to 0.4% and shifts atoms by up to 0.03 Å, which is averaged out in the structure that is given."]}, "run_times": {"this_property": ["r²SCAN+U finite-difference Γ-point phonons with their ground state (16 atoms, 90 k-points, spin-polarised): 8.0 min on 16 vCPUs (AMD EPYC).", "r²SCAN+U single point with Berry-phase polarisation, 13 runs (16 atoms, 150 k-points, spin-polarised): 41 to 89 s each on 16 vCPUs (AMD EPYC), summing to 16 min.", "HSE06 single point (16 atoms, 24 k-points, spin-polarised): 27 s on 16 vCPUs (AMD EPYC).", "HSE06 DFPT permittivity and Born charges with their ground state (16 atoms, 24 k-points, spin-polarised): 10 min on 16 vCPUs (AMD EPYC).", "Together these used 9.2 vCPU-hours."]}}